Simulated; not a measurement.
{"formula": "La4N2Te2S", "space_group": "C2/m", "property": "Seebeck coefficient against doping and temperature", "of": {"carriers": "holes"}, "method": {"name": "Boltzmann equation at a constant relaxation time, on r²SCAN's bands with spin–orbit coupling and without rVV10", "program": "Our DFT code and BoltzTraP2 26.3.1", "known_error": "In our tests on 18 doped crystals with gaps under 1 eV in r²SCAN, it missed 76 measured coefficients by 24 μV/K in the median, and nine in ten by under 100."}, "notes": ["BoltzTraP2 interpolated the bands from 306 k-points that symmetry leaves distinct, and misses further points near the edges by about 1 meV.", "Each mass is that of one parabolic band with as many holes and the same conductivity or Seebeck coefficient. Those are of the holes alone, and count the undoped crystal's own among them.", "The values without an axis are for grains of all orientations side by side. In so low a symmetry the axes are the conductivity's principal ones, which are found anew at each doping and temperature.", "While one sign of carrier conducts, the coefficient depends on how the relaxation time changes with energy, and not on its length. The second set of values has scattering in proportion to the density of states, which in doped crystals missed measurements by more, nearly always falling short, and sometimes had the wrong sign.", "Doping only moves the Fermi level in the static crystal's bands, which is crude at 10²¹ per cm³. Phonon drag and polarons are left out, and whether the crystal can be so doped or so heated isn't calculated.", "The remaining notes are on the crystal's structure and ground state.", "Without spin–orbit coupling, a narrow gap in r²SCAN+rVV10 of a compound of Sb, Te, Hg or Tl can be too wide as well as too narrow."], "caution": "Some of these results are doubtful; see the notes after them.", "values": {"net_doping_per_cm3": [1e+18, 1e+19, 1e+20, 1e+21], "seebeck_coefficient_microvolt_per_K": {"300 K": [467, 274, 115, 44], "600 K": [576, 383, 202, 78], "900 K": [194, 431, 262, 108]}, "seebeck_coefficient_with_scattering_by_density_of_states_microvolt_per_K": {"300 K": [396, 206, 61, 0], "600 K": [495, 301, 121, 7], "900 K": [226, 349, 173, 27]}, "seebeck_coefficient_by_axis_microvolt_per_K": {"best conducting": {"300 K": [470, 277, 116, 30], "600 K": [574, 377, 192, 56], "900 K": [557, 434, 244, 79]}, "second": {"300 K": [462, 269, 108, 86], "600 K": [560, 368, 184, 137], "900 K": [-261, 411, 239, 171]}, "third": {"300 K": [460, 269, 134, 26], "600 K": [620, 454, 285, 55], "900 K": [211, 447, 354, 87]}}, "conductivity_over_relaxation_time_1e18_per_ohm_m_s": {"300 K": [0.043, 0.43, 3.8, 24], "600 K": [0.036, 0.35, 3.3, 22], "900 K": [0.078, 0.29, 2.7, 19]}, "conductivity_over_relaxation_time_by_axis_1e18_per_ohm_m_s": {"best conducting": {"300 K": [0.087, 0.86, 7.8, 42], "600 K": [0.072, 0.71, 6.5, 37], "900 K": [0.1, 0.55, 5.0, 31]}, "second": {"300 K": [0.032, 0.31, 2.6, 18], "600 K": [0.024, 0.24, 2.1, 18], "900 K": [0.084, 0.18, 1.6, 17]}, "third": {"300 K": [0.011, 0.11, 0.94, 12], "600 K": [0.012, 0.11, 1.2, 11], "900 K": [0.047, 0.15, 1.4, 9.5]}}, "undoped_seebeck_coefficient_microvolt_per_K": {"600 K": 32, "900 K": -2}, "undoped_seebeck_coefficient_with_scattering_by_density_of_states_microvolt_per_K": {"600 K": 237, "900 K": 70}, "undoped_seebeck_coefficient_by_axis_microvolt_per_K": {"best conducting": {"600 K": -633, "900 K": -412}, "second": {"600 K": 768, "900 K": 559}, "third": {"600 K": 40, "900 K": 40}}, "undoped_conductivity_over_relaxation_time_1e18_per_ohm_m_s": {"600 K": 0.0035, "900 K": 0.073}, "undoped_conductivity_over_relaxation_time_by_axis_1e18_per_ohm_m_s": {"best conducting": {"600 K": 0.0042, "900 K": 0.1}, "second": {"600 K": 0.0038, "900 K": 0.072}, "third": {"600 K": 0.0023, "900 K": 0.043}}, "undoped_carriers_of_each_sign_per_cm3": {"600 K": 5.1e+16, "900 K": 1.3e+18}, "fermi_level_below_the_valence_band_top_eV": {"300 K": [-0.07, -0.01, 0.08, 0.28], "600 K": [-0.21, -0.09, 0.04, 0.26], "900 K": [-0.34, -0.21, -0.02, 0.23]}, "conductivity_mass_in_electron_masses": {"300 K": [0.65, 0.66, 0.74, 1.2], "600 K": [0.79, 0.8, 0.86, 1.3], "900 K": [0.99, 0.99, 1.0, 1.5]}, "seebeck_mass_in_electron_masses": {"300 K": [0.82, 0.83, 0.92, 1.5], "600 K": [0.98, 0.98, 1.1, 1.3], "900 K": [1.1, 1.1, 1.2, 1.3]}, "highest_power_factor_over_relaxation_time_1e10_W_per_m_K2_s": {"300 K": 5.1, "600 K": 16, "900 K": 25}, "doping_at_that_power_factor_per_cm3": {"300 K": 6e+20, "600 K": 4e+20, "900 K": 5e+20}, "seebeck_coefficient_at_that_power_factor_microvolt_per_K": {"300 K": 54, "600 K": 122, "900 K": 154}, "with_a_coefficient_of_at_least_100_microvolt_per_K": {"highest_power_factor_over_relaxation_time_1e10_W_per_m_K2_s": {"300 K": 5.1}, "doping_at_that_power_factor_per_cm3": {"300 K": 9e+19}, "seebeck_coefficient_at_that_power_factor_microvolt_per_K": {"300 K": 122}}, "gap_of_these_bands_eV": 0.77}, "structure": {"cell": {"a": 15.764, "b": 4.182, "c": 7.666, "beta": 109.65}, "sites": [["La", "4i", 0.21, 0, 0.1558], ["La", "4i", 0.4636, 0, 0.2346], ["N", "4i", 0.3281, 0, 0.0208], ["Te", "4i", 0.1319, 0, 0.5364], ["S", "2a", 0, 0, 0]], "relaxed_in": "r²SCAN+rVV10", "starting_structure": "a calculated one from the Alexandria database"}, "ground_state": {"method": "r²SCAN+rVV10", "program": "our DFT code", "energy_above_hull_meV_per_atom": 0, "magnetic_order": "none"}, "repeats": [{"of": "Boltzmann transport at a constant relaxation time", "report": ["It rests on VASP's bands in r²SCAN, with spin–orbit coupling. Only the bands were repeated. Any amount by which they were moved apart is set by the first code's gaps, and is unchecked. The interpolation, the sums and what is assumed of the scattering are the same for both codes.", "The bands then have a gap of 0.77 eV.", "At the same dopings, the Seebeck coefficients in μV/K are 468, 276, 116 and 44 at 300 K; 577, 385, 203 and 78 at 600 K; 197, 433, 263 and 108 at 900 K.", "Undoped, the coefficient is 32 at 600 K; −2 at 900 K.", "The doped conductivities over the relaxation time, in 10¹⁸/(Ω m s), are 0.044, 0.43, 3.8 and 24 at 300 K; 0.036, 0.35, 3.3 and 22 at 600 K; 0.078, 0.29, 2.7 and 19 at 900 K."], "run_times": {"this_calculation": ["BoltzTraP2, band interpolation and Boltzmann transport (9 atoms, 12 bands, 315 irreducible k-points): 5 s on 4 vCPUs (AMD EPYC).", "BoltzTraP2, band interpolation and search for valleys (9 atoms, 12 bands, 315 irreducible k-points): 4 s on 4 vCPUs (AMD EPYC)."]}}], "notes_on_the_results": {"notes": ["The undoped crystal's own electrons and holes change the coefficient by 10 μV/K or more up to 10¹⁹ per cm³ at 900 K, and the second set's often at heavier doping and lower temperature too. Those values hang on the gap, and on giving electrons and holes the same relaxation time. r²SCAN usually makes a gap too narrow. HSE06 gives these bands a gap of 1.10 eV.", "The bands have a gap of 0.77 eV, against a gap of 0.86 eV without spin–orbit coupling. r²SCAN puts empty f bands too low and filled ones too high, so these results would be unreliable if the narrow f bands of La lay near a band edge, which this calculation doesn't tell.", "Within 0.3 eV of their top, the valence bands have maxima at Γ (one valley) and at the zone-boundary point k = (0, 0, 0.5) (one valley, 0.30 eV lower). Here k is in the reciprocal axes of the conventional cell. Valleys with a barrier of under 15 meV between them count as one.", "The undoped values hang on the gap, and the coefficient above all on the assumption that electrons and holes have the same relaxation time. At 900 K the two sets disagree even in its sign, so the bands alone don't settle it. At 600 K they hold only for a perfect crystal, since a real one's defects can outnumber so few carriers. At 300 K the gap is too wide for the sums to give them.", "The highest power factor is sought among the dopings of 10¹⁷ to 10²¹ per cm³ that give the coefficient the carriers' own sign, and leave the Fermi level within 0.5 eV of the gap. At 300 K its coefficient is under 100 μV/K in size, so the carriers' own conduction of heat would leave a poor thermoelectric."]}, "run_times": {"this_property": ["Our DFT code, r²SCAN single point, 2 runs (9 atoms): 10 s (48 k-points) and 23 s (160 k-points) on 4 vCPUs (AMD EPYC).", "Our DFT code, r²SCAN single point with band energies (9 atoms, 96 k-points, bands at 178 k-points): 17 s on 16 vCPUs (AMD EPYC).", "Our DFT code, r²SCAN single point with band energies, 2 runs (9 atoms, 96 k-points): 16 s (bands at 13 k-points) and 17 s (bands at 15 k-points) on 4 vCPUs (AMD EPYC).", "Our DFT code, r²SCAN+SOC single point with band energies, 3 runs (9 atoms, 80 k-points): from 22 s (bands at 50 k-points) to 41 s (bands at 135 k-points) on 16 vCPUs (AMD EPYC), summing to 1.7 min.", "BoltzTraP2, band interpolation and Boltzmann transport (9 atoms, 6 bands, 306 irreducible k-points): 3 s on 4 vCPUs (AMD EPYC).", "BoltzTraP2, band interpolation and search for valleys (9 atoms, 6 bands, 306 irreducible k-points): 2 s on 4 vCPUs (AMD EPYC).", "Together these used 37 vCPU-minutes."]}}